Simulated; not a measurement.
{"formula": "AgSbSeS", "space_group": "P4/mmm", "property": "optical response and colour of a metal", "method": {"name": "r²SCAN", "program": "dft", "known_error": "In our tests on 21 metals, its reflectance near 633 nm missed the measured one by 4 percentage points in the median, but by 19 to 28 in copper, TiN and AuAl₂, and in an earlier test by 38 in VN."}, "notes": ["The spectrum is that of independent particles, without local fields or spin–orbit coupling. The free electrons' damping isn't calculated, but taken as 0.1 eV. The transitions between bands are smeared by 0.1 eV, and their lifetimes, which would smooth peaks and dips, are left out.", "A reflectance is a flat surface's at normal incidence, and the colour is that of its mirror reflection in daylight. They and ε are means over polarisations. The film is free-standing and has that mean ε, and the sunlight is AM1.5G. The sphere is far smaller than the wavelength, and a value for a range is a mean over photon energy. The dip is the lowest clear local minimum from 390 to 750 nm, and its place is only rough.", "r²SCAN puts the filled d bands of Ag too high, so any transitions from them begin too low, in a true metal by some tenths of an eV.", "The lowest plasmon is taken as the first energy at which ε₁ rises through zero with an ε₂ under 2, or under 5 if that zero is sharp. The strongest peak of energy loss can lie far higher. Over 8 eV ε₁ often grazes zero, so the plasmon can be many eV wide, and another zero could have counted. Its energy hasn't been tested against measurement.", "The remaining notes are on the crystal's structure and ground state.", "r²SCAN puts Cu's and Ag's filled d levels too high, so such a compound's gap is typically 0.6 to 1.1 eV too narrow, and can close."], "structure": {"cell": {"a": 3.943, "c": 5.699}, "sites": [["Ag", "1a", 0, 0, 0], ["Sb", "1d", 0.5, 0.5, 0.5], ["Se", "1c", 0.5, 0.5, 0], ["S", "1b", 0, 0, 0.5]], "relaxed_in": "r²SCAN", "starting_structure": "a calculated one from the Alexandria database"}, "values": {"unscreened_plasma_energy_of_free_electrons_eV": 3.34, "least_unscreened_plasma_energy_over_polarisations_eV": 2.43, "polarisation_of_plasmon_and_onset": "across c", "lowest_plasmon_eV": 16.9, "interband_onset_eV": null, "reflectance_percent": {"450 nm": 60, "550 nm": 65, "633 nm": 60, "650 nm": 60}, "permittivity_at_633_nm": {"ε1": -6.3, "ε2": 18}, "dip_in_reflectance": {"wavelength_nm": 620, "reflectance_percent": 59}, "interband_ε2": {"0.5 eV": 77, "0.75 eV": 61, "1 eV": 49, "1.25 eV": 38, "1.5 eV": 27, "2 eV": 18, "3 eV": 6.9, "5 eV": 7.7}, "plasmonic_quality_−ε1/ε2_at_633_nm": 0.35, "colour_CIELAB": {"L*": 84, "a*": -7, "b*": 3, "C*": 8}, "sunlight_absorbed_by_an_opaque_piece_percent": 35, "daylight_through_a_10_nm_film_percent": 24, "width_of_hyperbolic_range_eV": 0.0, "absorption_of_a_small_sphere_in_water_um2_per_um3": {"400 to 700 nm": 23, "700 to 1350 nm": 4.9}, "mean_interband_ε2_from_800_to_2500_nm": 49}, "ground_state": {"method": "r²SCAN", "program": "dft", "energy_above_hull_meV_per_atom": 116, "magnetic_order": "none"}, "notes_on_the_results": {"notes": ["The free electrons' plasma energy is 3.34 eV (3.7 across c and 2.4 along c). The plasmon is given for light polarised across c, where the crystal conducts best. That polarisation's ε₁ first rises through zero at 2.12 eV, but with an ε₂ of 19 that is too damped to count as a plasmon. The lowest zero that is sharp, or has little loss, is the plasmon at 16.90 eV.", "Up to 8 eV, the mean ε₂ of the transitions between bands has a local peak of 9.7 at 4.5 eV. For light polarised across c, the ε₂ of the transitions between bands is already over 1 at 0.3 eV, the lowest energy that is looked at, so no onset is given. A clear window, in which it stays under 1 just above the plasmon, is looked for only where the plasmon lies under 5 eV.", "At 633 nm, by axis, ε is −0.78 + 18i across c and −17 + 19i along c. Depending on the polarisation, it reflects 53% across c and 73% along c, a contrast of 21 points by the unrounded values.", "Between 0.5 and 5 eV, a small sphere of it in water absorbs with its most prominent peak at 3.12 eV, where its cross-section for each volume is 54 μm² per μm³ and ε is −2.9 + 4.3i for the polarisation that absorbs most. By 5 eV that cross-section has risen further, to 66. The sphere's plasmon needs ε₁ near −3.5 and a small ε₂.", "From 0.40 eV to 1.11 eV, ε₁ is negative for one polarisation and positive for another, and that is the widest of several such stretches. But to count as hyperbolic it has to be larger in size than ε₂ in both, and no such range is 0.05 eV wide. Within that stretch it comes nearest at 0.73 eV, where ε is −27 + 64i across c and 28 + 66i along c."]}, "run_times": {"this_property": ["r²SCAN single point with independent-particle optics (4 atoms, 640 k-points, 320-point k-mesh for the optics, 55 bands, k·p interpolation between the k-points): 40 s on 4 vCPUs (Intel Xeon)."]}}